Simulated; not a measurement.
{"formula": "Sc4FePd", "space_group": "C2/c", "property": "altermagnetism and spin splitting", "method": {"name": "r²SCAN", "program": "dft", "known_error": "Its classing of a given order agreed with a second analysis for all 137 antiferromagnets in our tests, so it is as sure as the calculated order and structure."}, "notes": ["The remaining notes are on the crystal's structure and ground state.", "r²SCAN puts the magnetic metals Cr, Fe and Co too low in energy beside many of their compounds, so one that has been made can seem unstable, most of all where that element is among its competing phases.", "r²SCAN can give a metal moments that are too large, or that the real one lacks, and can choose the wrong order."], "values": {"is_altermagnet": false, "largest_spin_moment_within_a_sphere_μB": 1.65}, "structure": {"cell": {"a": 8.246, "b": 12.089, "c": 5.68, "beta": 120.36}, "sites": [["Sc", "8f", 0.1202, 0.1736, 0.093], ["Sc", "8f", 0.2076, 0.4344, 0.2957], ["Fe", "4e", 0, 0.9997, 0.25], ["Pd", "4e", 0, 0.6373, 0.25]], "relaxed_in": "r²SCAN", "starting_structure": "a calculated one from the Alexandria database"}, "ground_state": {"method": "r²SCAN", "program": "dft", "energy_above_hull_meV_per_atom": 97, "magnetic_order": "antiferromagnetic"}, "notes_on_the_results": {"notes": ["In the calculated order, spins are parallel out to 5.68 Å, and opposed in all of the Fe–Fe pairs at 7.05 Å and in none at 7.24 Å. The real crystal's pattern can be another.", "It isn't an altermagnet, since a translation takes one spin's atoms to the other's, which makes the two spins' bands the same at every k-point. None of the orders that were searched is one."]}}